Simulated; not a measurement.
{"formula": "TiRh2Zn", "space_group": "P4/mmm", "property": "Bader charges", "method": {"name": "r²SCAN, with Bader's analysis of the density", "program": "our DFT code", "known_error": "In our tests on over 100 crystals, our DFT code's and VASP's mean charges of an element differed by 0.01 e in the median, and by about 0.3 e at most, in perchlorates, where our DFT code's match a calculation with all the electrons."}, "notes": ["A Bader charge is not an oxidation state: in a salt it's usually smaller, and in an alloy it also counts how the atoms share the space.", "Our own script averages the atoms' charges, and gives any maximum of the density on a bond between two like atoms of a non-metal or metalloid to those atoms.", "Electrons between the atoms, as in an electride, count as an atom's unless the density has a maximum there."], "structure": {"cell": {"a": 4.14, "c": 3.22}, "sites": [["Ti", "1a", 0, 0, 0], ["Rh", "2e", 0, 0.5, 0.5], ["Zn", "1c", 0.5, 0.5, 0]], "relaxed_in": "r²SCAN", "starting_structure": "a calculated one from the Open Quantum Materials Database"}, "values": {"mean_charges_e": {"Ti": 1.52, "Rh": -0.91, "Zn": 0.29}, "mean_basin_volumes_Å3": {"Ti": 9.0, "Rh": 17.5, "Zn": 11.1}}, "ground_state": {"method": "r²SCAN", "program": "our DFT code", "energy_above_hull_meV_per_atom": 51, "magnetic_order": "none"}, "notes_on_the_results": {"notes": ["The remaining notes are on the crystal's structure and ground state.", "The crystal lies 51 meV per atom above another structure of this formula, one from the Materials Project in space group Fm-3m."]}, "run_times": {"this_property": ["Our DFT code, r²SCAN single point with Bader charges (4 atoms, 3,584 k-points): 41 s on 4 vCPUs (Intel Xeon)."]}}